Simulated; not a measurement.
{"formula": "Ta2Rh2GaSb", "space_group": "I-42d", "property": "band gap under pressure", "method": {"name": "r²SCAN, from cells of slightly less and more volume with the shape and atoms relaxed, at 0 K", "program": "dft", "known_error": "In our tests of r²SCAN on nine mostly stiff crystals without moments, the gap's dE/d ln V was on average 1.0 eV from the measured one and its dE/dP 7 meV per GPa, though a soft crystal's error per GPa can be many times that."}, "notes": ["The slopes leave out spin–orbit coupling, which can change them.", "The remaining notes are on the crystal's structure and ground state.", "In an intermetallic compound, boride, carbide or silicide of a transition metal, the gap in r²SCAN can be too wide as well as too narrow."], "caution": "Some of these results are doubtful; see the notes after them.", "structure": {"cell": {"a": 6.063, "c": 12.086}, "sites": [["Ta", "8c", 0, 0, 0.244], ["Rh", "8d", 0.2476, 0.25, 0.125], ["Ga", "4a", 0, 0, 0], ["Sb", "4b", 0, 0, 0.5]], "relaxed_in": "r²SCAN", "starting_structure": "a calculated one from the Open Quantum Materials Database"}, "values": {"gap_slope_with_pressure_meV_per_GPa": 0.0, "gap_slope_with_log_volume_eV": 0.0, "least_direct_gap_slope_with_log_volume_eV": 0.0, "hydrostatic_bulk_modulus_GPa": 185}, "ground_state": {"method": "r²SCAN", "program": "dft", "energy_above_hull_meV_per_atom": 21, "band_gap_eV": 0.92, "band_gap_with_spin_orbit_eV": 0.88, "magnetic_order": "none"}, "notes_on_the_results": {"notes": ["With 2% less and more volume (steps of 0.02 in ln V), and the shape and atoms relaxed, the pressure changes by +3.87 and −3.54 GPa, which is a bulk modulus of 185 GPa. Each 1% of volume changes a by 0.33% and c by 0.34%.", "The r²SCAN gap changes by −1 meV when squeezed and by −1 meV when stretched, so dE/d ln V is 0.00 eV and dE/dP is 0.0 meV per GPa. The two sides differ, so that slope is rough.", "The gap stays direct, so the least direct gap has nearly the same slope.", "A slope of under 1 eV in the volume is within the method's error, so even its sign is unsure."]}, "run_times": {"this_property": ["r²SCAN relaxation in a fixed cell, 5 runs (12 atoms, 200 k-points): from 11 s (1 step) to 18 s (4 steps) on 16 vCPUs (AMD EPYC), summing to 75 s.", "r²SCAN single point with band energies, 3 runs (12 atoms, 5×5×5 k-mesh): from 22 s (bands at 31 k-points) to 25 s (bands at 37 k-points) on 4 vCPUs (AMD EPYC), summing to 71 s.", "Together these used 25 vCPU-minutes."]}}